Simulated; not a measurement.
{"formula": "Sr2CoFeO6", "space_group": "I4/mmm", "property": "magnetic ground state among collinear orders", "method": {"name": "r²SCAN+U (U = 2.3 eV on Co and 2.5 eV on Fe)", "program": "dft", "known_error": "On oxides and halides with a U in our tests, it told rightly whether a magnet has a net moment or is an antiferromagnet in 158 of 184, missed measured ordered moments by 0.3 μB on average, and gave an order to 10 of 11 that really have none. Its competing phases and elements may have used any of our builds. Put on one zero, their energies agreed within 0.13 meV per atom in nine of ten, but about one magnetic run in fifty ended in another state."}, "notes": ["The moments are spins alone, and a site's is that within a sphere whose radius is about 0.4 of its atom's shortest bond.", "A label such as O1 counts that element's sites, in the structure's order.", "The polarisation is averaged over about 0.1 eV.", "Moments that are too large can reverse the polarisation's sign, as they do in iron."], "caution": "Some of these results are doubtful; see the notes after them.", "structure": {"cell": {"a": 5.492, "c": 7.56}, "sites": [["Sr", "4d", 0, 0.5, 0.25], ["Co", "2a", 0, 0, 0], ["Fe", "2b", 0, 0, 0.5], ["O", "4e", 0, 0, 0.2367], ["O", "8h", 0.2592, 0.2592, 0]], "relaxed_in": "r²SCAN+U (U = 2.3 eV on Co and 2.5 eV on Fe)", "starting_structure": "a calculated one from the Alexandria database"}, "values": {"magnetic_order": "ferromagnetic", "kind_of_order_is_decided_in_this_method": true, "net_moment_μB_per_formula_unit": 7.01, "magnetisation_T": 0.72, "site_moments_μB": {"Co": 2.5, "Fe": 3.28, "O1": 0.19, "O2": 0.05}, "spin_polarisation_at_fermi_level_percent": 65, "list_of_orders": [{"order": "parallel spins", "energy_meV_per_magnetic_atom": 0}, {"order": "spins opposed in half of the Co–Fe pairs at 3.78 Å and none at 3.88 Å", "energy_meV_per_magnetic_atom": 16.5}, {"order": "spins opposed in all of the Co–Fe pairs at 3.78 Å and none at 3.88 Å", "energy_meV_per_magnetic_atom": 84}, {"order": "spins opposed in none of the Co–Fe pairs at 3.78 Å and half at 3.88 Å", "energy_meV_per_magnetic_atom": 94}, {"order": "Co opposed to Fe (spins opposed in all of the Co–Fe pairs at 3.78 Å and all at 3.88 Å)", "energy_meV_per_magnetic_atom": 290}]}, "measured": ["Measured on SrFe0.5Co0.5O3 (alloy, Pm-3m): saturation moment per atom 0.6 μB.", "Measured on SrFe0.5Co0.5O3 (alloy, Pm-3m): saturation moment per atom 0.604 μB."], "ground_state": {"method": "r²SCAN+U", "program": "dft", "energy_above_hull_meV_per_atom": 32}, "notes_on_the_results": {"notes": ["By their coarse meshes of k-points, the list's energies can be several meV off.", "The pairs that O bridges at over 140° are Co–O–Fe at 3.78 Å (180°) and 3.88 Å (180°).", "This is the lowest state found from nine collinear starts. The list's distances and energies, per Co or Fe atom, are from rougher runs with fewer k-points, on the structure relaxed from parallel spins. With the two compared states relaxed and with the full k-points, the best other state lies 18.3 meV per Co or Fe atom higher. The best other state turns over less often than the simplest orders do, as with two layers up and two down, or unevenly, as with one spin in four. Against parallel spins, the lowest of the simplest lies at +74 meV per Co or Fe atom with the full k-points. The list leaves out further states, from +100 up.", "The Co and Fe ions lie on a symmetry axis and, by a rough count from the net moment, may have their d level partly filled, and no run started from a Jahn–Teller distortion that alternates from ion to ion. So r²SCAN+U could have missed a gap that needs such a distortion, or an order of the orbitals or charges.", "The electrons with a U may settle in several states, and this is the lowest that a search found in this cell.", "The minority spin has a gap of 0.65 eV, with the Fermi level within 0.05 eV of its lower edge.", "The crystal comes out as a metal with its U, which suits insulators: a U favours moments, and an order of charges or orbitals that would open a gap can be missed."]}}